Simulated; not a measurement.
{"formula": "Rh5Zn", "space_group": "P4/mmm", "property": "optical response and colour of a metal", "method": {"name": "r²SCAN", "program": "dft", "known_error": "In our tests on 21 metals, its reflectance near 633 nm missed the measured one by 4 percentage points in the median, but by 19 to 28 in copper, TiN and AuAl₂, and in an earlier test by 38 in VN."}, "notes": ["The spectrum is that of independent particles, without local fields or spin–orbit coupling. The free electrons' damping isn't calculated, but taken as 0.1 eV. The transitions between bands are smeared by 0.1 eV, and their lifetimes, which would smooth peaks and dips, are left out.", "A reflectance is a flat surface's at normal incidence, and the colour is that of its mirror reflection in daylight. They and ε are means over polarisations. The film is free-standing and has that mean ε, and the sunlight is AM1.5G. The sphere is far smaller than the wavelength, and a value for a range is a mean over photon energy. The dip is the lowest clear local minimum from 390 to 750 nm, and its place is only rough.", "The lowest plasmon is taken as the first energy at which ε₁ rises through zero with an ε₂ under 2, or under 5 if that zero is sharp."], "structure": {"cell": {"a": 2.708, "c": 11.155}, "sites": [["Rh", "1a", 0, 0, 0], ["Rh", "2g", 0, 0, 0.3362], ["Rh", "2h", 0.5, 0.5, 0.1697], ["Zn", "1d", 0.5, 0.5, 0.5]], "relaxed_in": "r²SCAN", "starting_structure": "a calculated one from the Alexandria database"}, "values": {"unscreened_plasma_energy_of_free_electrons_eV": 6.49, "least_unscreened_plasma_energy_over_polarisations_eV": 5.43, "polarisation_of_plasmon_and_onset": "across c", "lowest_plasmon_eV": null, "interband_onset_eV": null, "reflectance_percent": {"450 nm": 73, "550 nm": 77, "633 nm": 78, "650 nm": 78}, "permittivity_at_633_nm": {"ε1": -28, "ε2": 31}, "dip_in_reflectance": {"wavelength_nm": 430, "reflectance_percent": 72}, "interband_ε2": {"0.5 eV": 196, "0.75 eV": 103, "1 eV": 70, "1.25 eV": 52, "1.5 eV": 47, "2 eV": 29, "3 eV": 17, "5 eV": 4.7}, "plasmonic_quality_−ε1/ε2_at_633_nm": 0.91, "colour_CIELAB": {"L*": 90, "a*": 0, "b*": 3, "C*": 3}, "sunlight_absorbed_by_an_opaque_piece_percent": 20, "daylight_through_a_10_nm_film_percent": 12, "width_of_hyperbolic_range_eV": 0.0, "absorption_of_a_small_sphere_in_water_um2_per_um3": {"400 to 700 nm": 7.9, "700 to 1350 nm": 1.9}, "mean_interband_ε2_from_800_to_2500_nm": 83}, "ground_state": {"method": "r²SCAN", "program": "dft", "energy_above_hull_meV_per_atom": 46, "magnetic_order": "none"}, "notes_on_the_results": {"notes": ["The free electrons' plasma energy is 6.49 eV (7.0 across c and 5.4 along c). The plasmon is given for light polarised across c, where the crystal conducts best. That polarisation's ε₁ first rises through zero at 8.95 eV, but with an ε₂ of 2.4 that is too damped to count as a plasmon. With such a loss a zero counts only if its width is under a fifth of its energy, and this one's width is 7.02 eV. That polarisation has no plasmon up to 24 eV.", "For light polarised across c, the ε₂ of the transitions between bands is already over 1 at 0.3 eV, the lowest energy that is looked at, so no onset is given.", "The absorption of a small sphere of it in water has no strong, clear peak between 0.5 and 5 eV, but rises to 104 μm² per μm³ by 5 eV. The sphere's plasmon needs ε₁ near −3.5 and a small ε₂."]}, "run_times": {"this_property": ["r²SCAN single point with independent-particle optics (6 atoms, 726 k-points, 363-point k-mesh for the optics, 104 bands, k·p interpolation between the k-points): 37 s on 4 vCPUs (AMD EPYC)."]}}